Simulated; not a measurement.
{"formula": "YOF", "space_group": "P2_1/c", "property": "electronic permittivity and Born charges", "method": {"name": "HSE06 perturbation theory, with the ions held, on the structure from r²SCAN", "program": "dft", "known_error": "In our tests of HSE06 on 19 crystals without moments, the electronic permittivity was typically 2% from the measured one, and at worst 35% too low."}, "notes": ["The indices and the reflectance, at normal incidence, hold well below the gap and above the vibrations, and the polarisability is by Clausius and Mossotti's relation. A single permittivity is a mean over directions, and the single index and the reflectance follow from the mean electronic permittivity. The principal indices are listed lowest first, and the birefringence is their spread.", "Tensors have x along a and y in the plane of a and b, and a Born tensor is that of the atom at its site's listed position, with a row for each direction of the field.", "The structure's stability wasn't tested in HSE06.", "The remaining notes are on the crystal's structure and ground state.", "The gap in r²SCAN is typically 20 to 30% too narrow, by our tests."], "values": {"electronic_permittivity": 2.93, "refractive_index": 1.71, "principal_refractive_indices": [1.645, 1.74, 1.75], "birefringence": 0.105, "reflectance_below_the_gap": 0.069, "electronic_polarisability_Å3_per_formula_unit": 3.98, "electronic_permittivity_tensor": [[2.71, 0, -0.04], [0, 3.06, 0], [-0.04, 0, 3.02]], "born_charges_e": [{"site": "Y", "mean": 3.57, "tensor": [[3.24, 0.06, 0], [0.01, 3.79, -0.03], [-0.01, -0.07, 3.67]]}, {"site": "O", "mean": -2.24, "tensor": [[-1.57, -0.01, 0.18], [0.04, -2.61, 0.14], [0.16, 0.22, -2.55]]}, {"site": "F", "mean": -1.32, "tensor": [[-1.67, 0.41, -0.17], [0.41, -1.19, -0.23], [-0.16, -0.24, -1.11]]}]}, "measured": ["Measured on YOF (orthorhombic): refractive index 1.76 (at 589 nm)."], "structure": {"cell": {"a": 5.607, "b": 5.502, "c": 5.596, "beta": 99.7}, "sites": [["Y", "4e", 0.1953, 0.0245, 0.2863], ["O", "4e", 0.036, 0.7478, 0.51], ["F", "4e", 0.4468, 0.1868, 0.6422]], "relaxed_in": "r²SCAN", "starting_structure": "a calculated one from the Alexandria database"}, "ground_state": {"method": "r²SCAN", "program": "dft", "energy_above_hull_meV_per_atom": 6, "magnetic_order": "none"}, "notes_on_the_results": {"notes": ["The remaining notes are on the crystal's structure and ground state.", "The crystal lies 6 meV per atom above another structure of this formula, a measured one (COD 2106385) in space group R-3m."]}, "run_times": {"this_property": ["HSE06 single point (12 atoms, 3×3×3 k-mesh): 10 s on 16 vCPUs (AMD EPYC).", "HSE06 DFPT permittivity and Born charges with their ground state (12 atoms, 3×3×3 k-mesh): 2.5 min on 16 vCPUs (AMD EPYC).", "Together these used 42 vCPU-minutes."]}}